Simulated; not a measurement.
{"film": "amorphous InGaZnO₄ of low density (5.53 g/cm³)", "defect": "an oxygen vacancy", "method": "Plane-wave PAW DFT in VASP 6.6.1, with the potentials In_d, Ga_d_GW, Zn, O and H, at 450 eV, in a periodic amorphous cell of about 72 metal atoms, made self-consistent at the one k-point (¼, ¼, ¼). Each run begins with a rough one in PBEsol, which in a charged cell gives a BRMIX warning, as it starts from neutral atoms. Every run is a single point at a structure that r²SCAN relaxed in our DFT code, in a cell that a learned potential had quenched. A defect's structure is a minimum from a search about one site. It needn't be the lowest there, nor its charge the stable one. The cell has one defect for about 100 O, and a uniform background cancels any charge. Its O are matched to the perfect film's by the least movement, which also names any vacant site, and a distance from the defect is from the nearest of that site and its H. r²SCAN and LAK are meta-GGAs, and HSE06 is a screened hybrid. A shift is a core electron's binding energy, as XPS sees it, less its element's mean in the perfect cell. An initial-state shift has no hole, and is that of the depth of r²SCAN's 1s level, for the metals too. A shift with the hole comes from the cost in total energy of taking an electron from one atom's O 1s, In 3d, Ga 2p or Zn 2p shell and out of the cell, while the valence electrons relax, without spin, and the atoms and the other core electrons are held. That cost less the 1s level's depth is set against its mean over eight O, or two atoms of that metal, drawn at random from the perfect cell, and the difference is added to the initial-state shift. A defect's cell is aligned with the perfect one on the levels of the half of the atoms that lie furthest from the defect. The atoms described are any hydroxyl's O, the nearest metal to any H on metal and, where electrons are trapped, the nearby metal or pair of metals whose spheres gain most s electrons in r²SCAN. Beside an H, those must also match the metals that hold the electrons in our DFT code. If that leaves no O or no metal, the most changed one is added, which is that within 4 Å whose 1s level the defect moves most, up or down. In, Ga and Zn count as bonded to O within 2.65, 2.35 and 2.5 Å, and to H within 2.45, 2.2 and 2.25, and H to O within 1.3.", "film's_making": "The film is modelled by 8 cubic, periodic and stoichiometric cells of 168 atoms, with no surface and no hydrogen of their own. A learned potential cooled each from a melt, at 10 K/ps from 1,900 to 700 K, in a swollen box that it then released, which left it less dense, with wider voids. r²SCAN relaxed the cells to zero pressure, though a cube keeps a shear stress of about 1 GPa, and aged them: it put a vacancy (neutral, and +2) or a proton at each O, or a hydride beside each metal atom, relaxed, undid that and relaxed again, and kept any form that was over 0.04 eV lower with no O–O or metal–metal bond. A wider search can still find lower ones. A sputtered or ALD film isn't made so, and its structure may differ.", "known_errors": "An initial-state shift can have the wrong sign beside a defect: in our first 450 or so defects, r²SCAN's hole added 0.4 to 1.0 eV at a hydroxyl, and took 0.3 to 1.0 eV from a metal with trapped electrons, 0.2 ± 0.1 from a hydride's metal and 0.1 ± 0.2 from an O beside a vacancy. Beside a charged defect that was alone, with no free carriers, the shifts would be roughly 0.2 eV higher for each positive charge and lower for each negative one, which can be 100% of them, and that isn't added. The few drawn atoms leave the zero of the shifts with a hole unsure by about 0.04 eV, or 8% of a shift of 0.5 eV. In five defects' cells, a cutoff of 600 eV or four k-points moved r²SCAN's shifts by at most 0.01 eV, or 2% of their mean size. Between gases, such shifts were within about 5% of those of PySCF with all electrons, though each metal had only two or three gases. No larger cell was tried, and no second code has repeated a film.", "lab_check": "Against hydroxyls' measured O 1s shifts in eight crystalline hydroxides and oxyhydroxides, r²SCAN's were 14% (0.16 eV) off on average, mostly too small, which passes our bar of 25%. LAK's and HSE06's were 12% off. In amorphous InGaZnO₄, ZnGa₂O₄ and ZnAl₂O₄, seven separations of O 1s from a metal's line, less the same in that metal's own oxide, were 92% (0.23 eV) off in r²SCAN, which misses that bar, though the sources themselves scatter by 0.1 to 0.3 eV. The shifts of metal–metal bonds in GaSe and InSe had the right sign and were 33% too small, but are too few for a test. No shift at a vacancy or a hydride was checked.", "series": "XPS shifts: oxygen vacancies in amorphous InGaZnO₄ of low density (5.53 g/cm³)", "cell": {"name": "cell 3, site 93", "atoms_with_no_defect": "In24 Ga24 Zn24 O96", "side_Å": 13.13, "film's_density_g/cm³": 5.53}, "charge": "0", "metals_about_the_vacant_site_in_the_perfect_film": "In3", "atoms_within_4_Å_of_the_defect_or_described_below,_by_their_numbers_in_this_cell,_xyz_in_Å": "the vacant site: 0.00 0.00 0.00; In 8: -1.32 -1.03 -0.69; In 21: -0.89 1.74 1.19; In 7: 1.71 1.48 -0.41; O 138: -2.53 0.79 0.20; O 112: -0.08 2.68 -0.66; O 155: 1.24 2.00 1.62; O 154: 1.65 -2.24 -1.43; O 120: 2.12 0.81 -2.34; O 162: 3.28 -0.16 -0.06; O 135: -1.16 0.82 2.99; O 149: -0.58 -0.99 -3.12; Ga 42: 2.96 -2.02 -0.14; O 104: 2.17 -2.54 1.43; Zn 62: -0.49 -0.83 3.51; O 81: -1.37 -3.40 0.36; In 12: 1.60 -1.17 -3.24; Zn 58: -1.00 2.85 -2.35; In 20: 0.34 -3.54 1.53; O 128: -2.40 1.43 -2.68; O 74: -3.17 -1.84 -1.23", "about_this_form": ["In r²SCAN this form's highest filled level lies 0.3 to 0.7 eV under the conduction edge. ", "The perfect film here is a lower form of the cell, to which the search for this defect led, though the drawn atoms are the first form's."], "atoms": [{"line": "O 1s of atom 155", "is": "the most changed O within 4 Å", "neighbours_(and_how_many_O_each_metal_has)": "Ga at 1.87 Å (4 O), In at 2.15 Å (5 O), In at 2.19 Å (5 O)", "from_the_defect_Å": 2.86, "in_the_perfect_film": "Ga at 1.83 Å (4 O), In at 2.19 Å (6 O), In at 2.21 Å (6 O)", "moved_from_there_Å": 0.07, "initial-state_shift_in_r²SCAN_eV": -0.18, "of_which_the_change_from_the_perfect_film_eV": 0.6, "shift_with_the_hole_eV": {"r²SCAN": -0.52, "LAK": -0.56, "HSE06": -0.51}}, {"line": "In 3d of atom 8", "is": "a metal with a share of the trapped electrons", "neighbours": "O at 2.10, 2.36, 2.55 and 2.60 Å; nearest metal In at 3.32 Å", "from_the_defect_Å": 1.81, "in_the_perfect_film": "O at 2.04, 2.05, 2.18, 2.30 and 2.34 Å; nearest metal Ga at 3.10 Å", "moved_from_there_Å": 0.71, "s_electrons_gained_in_r²SCAN": 0.22, "initial-state_shift_in_r²SCAN_eV": 0.27, "of_which_the_change_from_the_perfect_film_eV": 0.09, "shift_with_the_hole_eV": {"r²SCAN": -0.65, "LAK": -0.62, "HSE06": -0.77}}], "other_atoms_within_4_Å": {"columns": "the atom (and its neighbours), its distance from the defect in Å, its initial-state shift in r²SCAN, and the change in that from the perfect film, in eV", "rows": ["In 21 (5 O, was 6 O) 2.29 -0.10 0.54", "In 7 (5 O, was 6 O) 2.30 0.32 0.69", "O 138 (In3Zn) 2.66 -0.16 0.13", "O 112 (In3Zn) 2.76 -0.06 0.52", "O 154 (InGa2) 3.13 0.27 0.10", "O 120 (In2Zn2) 3.26 0.42 0.21", "O 162 (InGaZn2) 3.28 0.71 0.12", "O 135 (In2Zn) 3.31 -0.11 0.12", "O 149 (In3Ga) 3.33 0.56 -0.23", "Ga 42 (4 O) 3.59 0.23 0.11", "O 104 (InGaZn) 3.64 0.02 0.00", "Zn 62 (4 O) 3.64 0.24 0.01", "O 81 (In4, was In3) 3.69 -0.41 0.28", "In 12 (6 O) 3.80 0.04 0.01", "Zn 58 (4 O) 3.83 0.22 0.04", "In 20 (5 O) 3.87 0.09 0.06", "O 128 (Ga2Zn2, was InGa2Zn2) 3.87 -0.21 -0.34", "O 74 (In2Zn) 3.87 -0.75 -0.34"]}, "initial-state_shifts_in_r²SCAN_of_the_cell's_95_O": {"mean_change_from_the_perfect_film_of_the_12_within_4_Å_eV": 0.1, "greatest_eV": {"here": 0.9, "at_the_same_sites_in_the_perfect_film": 0.91}, "number_over_+0.8_eV": {"here": 2, "at_the_same_sites_in_the_perfect_film": 2}}, "mean_seconds_for_one_hole_on_16_vCPUs,_with_the_last_two_starting_from_r²SCAN's_orbitals": {"the start in PBEsol": 327, "r²SCAN": 440, "LAK": 574, "HSE06": 3030}, "run_times": ["r²SCAN ground state, with core levels and field gradients, in VASP, 2 runs (167 to 168 atoms): 567 to 728 s each on 16 vCPUs (Intel Xeon).", "single points with a core hole in r²SCAN, then LAK, then HSE06, in VASP, 2 runs (167 atoms): 3,425 to 5,321 s each on 16 vCPUs (AMD EPYC, Intel Xeon).", "LAK ground state, with core levels and field gradients, in VASP (167 atoms): 881 s on 16 vCPUs (AMD EPYC).", "HSE06 ground state, with core levels and field gradients, in VASP (167 atoms): 4,435 s on 16 vCPUs (Intel Xeon)."]}